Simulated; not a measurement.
{"fragment": "CH3C(O)CHCCH2", "formula": "C5H6O", "face": "Mo(321)", "about": "Part of a network of reactions for the thermal atomic layer deposition of Mo on itself. The slab was cut from the crystal at rev-vdW-DF2's lattice (a = 3.149 Å), and is 8.2 Å thick, with its lowest 45% of atoms held. It has narrow (110) terraces, between close-packed steps. In rev-vdW-DF2's tests of this slab with Cl, CO and an adatom, a finer k-mesh than the energies' moved an energy of adsorption by up to 0.02 eV (0.9%), a wider cell (where the site was the same) by 0.010 eV (0.5%), and more held layers by 0.007 eV (0.4%), where the percentages are of those energies' mean size.", "method": "Plane-wave PAW DFT. rev-vdW-DF2 made the structures and vibrations, from starts that learned potentials proposed, and r²SCAN+rVV10, optB88-vdW and RPBE are single points on those structures. optB88-vdW is close kin to rev-vdW-DF2, so their agreement shows little, and RPBE has no dispersion, so it binds large fragments too weakly. A star marks what is adsorbed. Each fragment is alone in its cell on a clean face, where a film that grows is crowded and rough. Energies are electronic, with no zero-point energy unless they say so. The slab is Mo66, with its lowest 30 atoms held, in a cell of 1.11 nm² by 25 Å, with a dipole correction. Its k-mesh is 2×2 shifted for structures and 3×3 for energies, which are extrapolated from a Gaussian smearing of 0.2 eV. Each energy had a search for lower electronic states. rev-vdW-DF2's also tested for a magnet, and the other methods have spin only where it found one. Free molecules and solids were relaxed in rev-vdW-DF2 too, in cells and meshes of their own, and each method has one cutoff for them and the slab. Atoms count as bonded within 1.22 times the sum of their covalent radii plus 0.1 Å, and hollows of different stacking aren't told apart. Wavenumbers are with the slab held still, so by the reduced mass the stretch of a bond to one of its atoms is too low, by up to about half where that atom is much the lighter.", "search": "The learned potential PET-MAD relaxed 112 starts, which were made by docking it at random sites. It then tried 96 changes to the lowest. Another learned potential relaxed 144 more starts. DFT relaxed 5 of the proposed structures.", "known_errors": ["Against 9 binding energies of H, O and small molecules on Ru, Rh and Ir, derived from measurements, the mean absolute error was 0.33 eV (29% of the mean size) in rev-vdW-DF2, 0.49 (43%) in r²SCAN+rVV10, 0.33 (29%) in optB88-vdW and 0.29 (25%) in RPBE. In rev-vdW-DF2, all of them were too strong. RPBE's error is mostly that of NH₃ and two alkanes, which it binds too weakly or not at all. In rev-vdW-DF2, 7 differences between them of over 0.2 eV (0.61 on average) were 25% off, and 100% had the right sign. So rev-vdW-DF2 missed our pass mark (0.2 eV and 25%, with differences under 50% off and 85% right in sign). Trends between faces are barely tested. No measured case had a halogen, a precursor or a large ligand, or was on Mo or a compound.", "A random 75 early fragments were searched again, about three times as hard and from another seed. In rev-vdW-DF2 that found a state over 0.1 eV lower (3% of a mean formation energy) in 6 of them, by at most 0.8 eV. The larger ones among them had had about 50 to 65 starts on PET-MAD, where later ones have 112."], "adsorption_energy_eV": {"reaction": "CH3C(O)CHCCH2(g) → CH3C(O)CHCCH2*", "rev-vdW-DF2": -4.66, "r²SCAN+rVV10": -5.11, "optB88-vdW": -4.47, "RPBE": -2.9, "range": "2.21 eV, 52% of their mean size (0.64 eV without RPBE)", "signs": "agree"}, "formation_energy_eV": {"reaction": "5 CH4(g) + H2O(g) → CH3C(O)CHCCH2* + 8 H2(g)", "rev-vdW-DF2": 2.61, "r²SCAN+rVV10": 3.0, "optB88-vdW": 2.67, "RPBE": 4.86, "range": "2.25 eV, 68% of their mean size (0.39 eV without RPBE)", "signs": "agree"}, "desorption": {"about": "Whole, by detailed balance with an ideal gas, assuming that every collision sticks with no barrier, on 15 sites a nm². It may react sooner. The adsorbate's atoms vibrate harmonically on a rigid slab, with imaginary modes and those under 50 cm⁻¹ raised to that, which understates the entropy of what is loosely bound.", "°C": [200, 300, 400], "rev-vdW-DF2_zero_point_change_on_adsorbing_eV": -0.02, "free_energy_of_adsorption_at_10_Pa_eV": {"rev-vdW-DF2": [-3.14, -2.82, -2.49], "r²SCAN+rVV10": [-3.59, -3.26, -2.94], "optB88-vdW": [-2.95, -2.63, -2.3], "RPBE": [-1.38, -1.05, -0.73]}, "log10_rate_constant_per_s": {"rev-vdW-DF2": [-29.5, -20.8, -14.8], "r²SCAN+rVV10": [-34.3, -24.8, -18.1], "optB88-vdW": [-27.5, -19.2, -13.4], "RPBE": [-10.7, -5.3, -1.6], "range": [23.6, 19.5, 16.5], "range_without_RPBE": [6.8, 5.6, 4.7]}}, "in_rev-vdW-DF2": {"bonded": "C to 3 Mo (×2); C to 1 Mo (×2); O to 2 Mo", "bonds_to_the_slab_Å": {"C1–Mo(s)": [2.35, 2.37, 2.49], "C4–Mo(s)": [2.19, 2.34, 2.39], "C5–Mo(s)": [2.29], "C7–Mo(s)": [2.34], "O12–Mo(s)": [2.1, 2.32]}, "own_bonds_Å": {"C1–C4": 1.51, "C4–C5": 1.45, "C5–C7": 1.42, "C7–C8": 1.49, "C7–O12": 1.38}, "bader_charge_e": -1.69, "bader_charges_e": {"C1": -0.44, "C4": -0.51, "C5": -0.14, "C7": 0.37, "C8": 0.05, "O12": -1.11}, "work_function_eV": {"clean": 4.45, "with_it": 4.02}, "d_band_centre_of_the_bonded_atoms_when_clean_eV": -0.19, "largest_move_of_a_slab_atom_Å": 0.18, "wavenumbers_cm-1": "104 116 170 200 222 249 258 346 356 396 466 482 511 582 592 791 824 905 964 1001 1029 1074 1143 1168 1229 1256 1355 1402 1415 1445 2561 2636 2919 2991 3019 3034", "poses_and_their_eV_above_it_on_the_structures_mesh": [["C to 3 Mo (×2); C to 1 Mo (×2); O to 2 Mo", 0.0], ["C to 3 Mo (×2); H to 1 Mo; C to 1 Mo (×2); O to 3 Mo", 0.11], ["C to 3 Mo (×2); H to 1 Mo; C to 1 Mo (×2); O to 2 Mo", 0.11], ["C to 2 Mo; H to 1 Mo; C to 3 Mo; C to 1 Mo; O to 2 Mo", 0.2], ["C to 3 Mo (×2); H to 1 Mo; C to 2 Mo; C to 1 Mo; O to 2 Mo", 0.51]], "structure_Å": "C1 0.00 0.00 0.73; H2 -0.33 0.94 1.26; H3 0.98 -0.31 1.21; C4 -1.04 -1.08 0.90; C5 -0.94 -2.06 1.96; H6 -0.08 -2.08 2.65; C7 -1.92 -3.07 2.06; C8 -1.99 -4.13 3.11; H9 -2.64 -3.78 3.94; H10 -1.00 -4.35 3.52; H11 -2.42 -5.05 2.71; O12 -3.10 -2.84 1.36; Mo(s) -0.88 -0.57 -1.38; Mo(s) 2.04 -0.02 -0.70; Mo(s) 0.08 1.89 -0.71; Mo(s) -3.03 -1.23 0.02; Mo(s) -0.75 -3.29 0.04; Mo(s) -3.85 -3.74 -0.65"}, "run_times": ["a search for a fragment's poses with the learned potential PET-MAD (78 atoms): 668 s on 16 vCPUs (AMD EPYC).", "relaxations with a learned potential, and not DFT (78 atoms): 8 s on one shared H100.", "rev-vdW-DF2 relaxation of a slab, 6 runs (66 to 78 atoms): 29 to 297 s each on 16 vCPUs (AMD EPYC, Intel Xeon).", "rev-vdW-DF2 single point on a slab, with a search for lower electronic states, 3 runs (66 to 78 atoms): 16 to 664 s each on 16 vCPUs (AMD EPYC, Intel Xeon).", "r²SCAN+rVV10 single point on a slab, with a search for lower electronic states, 2 runs (66 to 78 atoms): 117 to 186 s each on 16 vCPUs (AMD EPYC).", "optB88-vdW single point on a slab, with a search for lower electronic states, 2 runs (66 to 78 atoms): 36 to 83 s each on 16 vCPUs (AMD EPYC, Intel Xeon).", "RPBE single point on a slab, with a search for lower electronic states, 2 runs (66 to 78 atoms): 34 to 47 s each on 16 vCPUs (AMD EPYC).", "rev-vdW-DF2 force constants of an adsorbate by finite differences in the DFT code, 2 runs (78 atoms): 681 to 1,251 s each on 16 vCPUs (AMD EPYC)."]}